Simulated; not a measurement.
{"formula": "KMnP4O12", "space_group": "C2/m", "property": "electronic permittivity and Born charges", "method": {"name": "HSE06 perturbation theory, with the ions held, on the structure from r²SCAN+U (U = 1.7 eV on Mn), in its magnetic order", "program": "dft", "known_error": "In our tests of HSE06 on 15 magnetic insulators, beside four in which it gave no value or didn't finish, the electronic permittivity was typically 6% from the measured one, and no crystal's mean error was much over 10%, except in two compounds of Eu, whose values were 20 and 51% too high."}, "notes": ["The indices and the reflectance, at normal incidence, hold well below the gap and above the vibrations, and the polarisability is by Clausius and Mossotti's relation. A single permittivity is a mean over directions, and the single index and the reflectance follow from the mean electronic permittivity. The principal indices are listed lowest first, and the birefringence is their spread.", "Tensors have x along a and y in the plane of a and b, and a Born tensor is that of the atom at its site's listed position, with a row for each direction of the field. An element's sites are numbered in the structure's order.", "The structure's stability wasn't tested in HSE06.", "The remaining notes are on the crystal's structure and ground state.", "In our tests on oxides, the gap in r²SCAN with a U missed measured ones by 0.5 eV on average, and was about as often too wide as too narrow.", "r²SCAN+U can choose the wrong magnetic order, or give one to a crystal that really has none."], "values": {"electronic_permittivity": 2.41, "refractive_index": 1.55, "principal_refractive_indices": [1.529, 1.557, 1.575], "birefringence": 0.046, "reflectance_below_the_gap": 0.047, "electronic_polarisability_Å3_per_formula_unit": 20.1, "electronic_permittivity_tensor": [[2.47, 0, -0.02], [0, 2.34, 0], [-0.02, 0, 2.43]], "born_charges_e": [{"site": "K", "mean": 1.27, "tensor": [[1.23, 0, -0.02], [0, 1.4, 0], [-0.04, 0, 1.2]]}, {"site": "Mn", "mean": 3.39, "tensor": [[3.73, 0.1, -0.45], [-0.05, 2.7, -0.28], [-0.33, -0.75, 3.73]]}, {"site": "P1", "mean": 3.67, "tensor": [[4.64, -0.03, 0.33], [0.45, 2.86, 0.3], [0.25, 0.22, 3.49]]}, {"site": "P2", "mean": 3.79, "tensor": [[2.99, 0.22, 0.09], [-0.31, 4.33, -0.6], [0.12, 0.58, 4.05]]}, {"site": "O1", "mean": -1.75, "tensor": [[-2.66, 0, -1.38], [0, -0.96, 0], [-0.99, 0, -1.62]]}, {"site": "O2", "mean": -1.92, "tensor": [[-0.82, 0, -0.06], [0, -3.85, 0], [-0.04, 0, -1.08]]}, {"site": "O3", "mean": -1.35, "tensor": [[-1.43, -0.26, 0.05], [-0.29, -1.39, 0.26], [0.05, 0.27, -1.23]]}, {"site": "O4", "mean": -1.72, "tensor": [[-1.66, -0.8, -0.59], [-0.74, -1.77, -0.78], [-0.68, -1.07, -1.71]]}, {"site": "O5", "mean": -1.73, "tensor": [[-3.08, -0.18, 0.77], [-0.26, -0.85, -0.08], [0.6, -0.06, -1.25]]}, {"site": "O6", "mean": -1.66, "tensor": [[-0.79, 0.09, -0.16], [0.21, -1.47, 0.93], [-0.14, 0.61, -2.71]]}, {"site": "O7", "mean": -1.5, "tensor": [[-1.4, 0.2, 0.46], [0.29, -1.35, -0.29], [0.48, -0.45, -1.76]]}]}, "structure": {"cell": {"a": 16.598, "b": 12.298, "c": 5.267, "beta": 101.58}, "sites": [["K", "4i", 0.0964, 0, 0.7293], ["Mn", "4e", 0.25, 0.25, 0], ["P", "8j", 0.0763, 0.2211, 0.1735], ["P", "8j", 0.1875, 0.3807, 0.4854], ["O", "4g", 0, 0.2843, 0], ["O", "4i", 0.3481, 0, 0.5778], ["O", "8j", 0.0499, 0.1224, 0.2896], ["O", "8j", 0.106, 0.3132, 0.3858], ["O", "8j", 0.14, 0.2075, 0.0058], ["O", "8j", 0.2093, 0.3714, 0.7757], ["O", "8j", 0.2476, 0.1447, 0.6639]], "relaxed_in": "r²SCAN+U (U = 1.7 eV on Mn)", "starting_structure": "a calculated one from the Materials Cloud three-dimensional crystals database, as copied in the data set Massive Atomic Diversity"}, "ground_state": {"method": "r²SCAN+U", "program": "dft", "energy_above_hull_meV_per_atom": 0, "magnetic_order": "antiferromagnetic"}, "run_times": {"this_property": ["HSE06 single point (72 atoms, 6 k-points, spin-polarised): 25 min on 16 vCPUs (AMD EPYC).", "HSE06 DFPT permittivity and Born charges with their ground state (72 atoms, 6 k-points, further k-points of its own for the field's response, spin-polarised): 22 min on 32 vCPUs (AMD EPYC).", "Together these used 18 vCPU-hours."]}}